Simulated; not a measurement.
{"formula": "Ag3Ga3Al2", "space_group": "C2/m", "property": "relaxed structure and formation energy", "method": {"name": "r²SCAN", "program": "dft", "known_error": "On alloys and other crystals with few anions or none in our tests, it missed measured formation enthalpies by 0.05 eV per atom and volumes by 1.5% on average. Its competing phases and elements may have used any of our builds. Put on one zero, their energies agreed within 0.13 meV per atom in nine of ten, but about one magnetic run in fifty ended in another state."}, "notes": ["A learned potential took the relaxation's first steps, and DFT finished it. No distortion of lower symmetry was looked for, except any that an order of spins or orbitals brings, so the crystal may be unstable against one.", "The hull is built from a list of measured and predicted phases of these elements, in the same method. Most of those were relaxed by a learned potential and then loosely by DFT, which in a few left the potential's cell as it was.", "In our tests the cohesive energies of 22 transition metals missed by 0.4 eV per atom on average, and a compound carries its elements' errors in proportion.", "The states at the Fermi level are averaged over about 0.1 eV.", "A label such as Ag1 counts that element's sites, in the structure's order.", "The formation energy is relative to fcc Ag, α-Ga and fcc Al.", "Our list of phases has no other structure of this formula, so none was compared."], "values": {"formation_energy_eV_per_atom": 0.1, "energy_above_hull_meV_per_atom": 132, "cohesive_energy_eV_per_atom": 2.94, "band_gap_eV": 0.0, "states_at_fermi_level_per_eV_per_atom": 0.28, "unenhanced_sommerfeld_coefficient_mJ_per_K2_per_mol_of_atoms": 0.66, "density_g_per_cm3": 6.61, "volume_Å3_per_atom": 18.43, "magnetic_order": "none", "dimensions_of_bonding": 3, "is_polar": false, "nearest_neighbours_Å": {"Ag–Al": 2.63, "Ag–Ga": 2.64}, "neighbours": {"Ag1": "2 Al at 2.64 Å, 4 Ga at 2.71 Å and 2 Ag at 3.15 Å", "Ag2": "3 Al (2 at 2.63 and 1 at 2.66 Å), 5 Ga (2 at 2.64, 1 at 2.77 and 2 at 3.44 Å) and 2 Ag at 2.82 and 3.15 Å", "Ga1": "4 Ag at 2.64 Å, 2 Ga at 2.75 Å and 2 Al at 2.82 Å", "Ga2": "5 Ag (2 at 2.71, 1 at 2.77 and 2 at 3.44 Å), 2 Ga at 2.75 and 3.10 Å and 3 Al (2 at 2.79 and 1 at 3.17 Å)", "Al": "4 Ag (2 at 2.63, 1 at 2.64 and 1 at 2.66 Å), 4 Ga (2 at 2.79, 1 at 2.82 and 1 at 3.17 Å) and 2 Al at 3.09 Å"}, "lowest_mixture_of_other_formulas": [{"formula": "AgAl", "space_group": "Pmmn", "share_of_atoms": 0.375, "formation_energy_eV_per_atom": -0.043, "structure_is_from": "Alexandria"}, {"formula": "Ga", "share_of_atoms": 0.375}, {"formula": "Ag3Al", "space_group": "R3", "share_of_atoms": 0.25, "formation_energy_eV_per_atom": -0.064, "structure_is_from": "the Materials Project"}], "energy_above_that_mixture_meV_per_atom": 132}, "structure": {"cell": {"a": 12.402, "b": 4.454, "c": 6.154, "beta": 119.85}, "sites": [["Ag", "2a", 0, 0, 0], ["Ag", "4i", 0.1291, 0, 0.5888], ["Ga", "2d", 0, 0.5, 0.5], ["Ga", "4i", 0.3713, 0, 0.9848], ["Al", "4i", 0.242, 0, 0.3179]], "relaxed_in": "r²SCAN", "before_relaxation": {"source": "a calculated one from the Alexandria database", "space_group": "C2/m", "cell": {"a": 12.114, "b": 4.739, "c": 5.453, "beta": 112.08}, "sites": [["Ag", "2a", 0, 0, 0], ["Ag", "4i", 0.1284, 0, 0.6405], ["Ga", "2d", 0, 0.5, 0.5], ["Ga", "4i", 0.3716, 0, 0.9417], ["Al", "4i", 0.244, 0, 0.3028]]}}, "notes_on_the_results": {"notes": ["No lower state came from starting with parallel spins."]}, "run_times": {"relaxation_and_ground_state": ["The learned potential PET-MAD, first guess at the structure, which DFT may not use (8 atoms): 10 s on 4 vCPUs (AMD EPYC).", "r²SCAN single point, 4 runs (8 atoms): from 11 s (240 k-points, light settings) to 22 s (240 k-points, spin-polarised, light settings) on 4 vCPUs (Intel Xeon), summing to 67 s.", "r²SCAN single point (8 atoms, 640 k-points): 6 s on 16 vCPUs (AMD EPYC).", "r²SCAN relaxation, 3 runs (8 atoms): from 12 s (240 k-points, 5 steps) to 20 s (288 k-points, 15 steps) on 16 vCPUs (Intel Xeon), summing to 50 s.", "r²SCAN single point with band energies (8 atoms, 320 k-points, bands at 434 k-points): 20 s on 16 vCPUs (Intel Xeon).", "Together these used 25 vCPU-minutes."]}}